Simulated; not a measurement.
{"material": "TaB on O-terminated diamond(001)", "family": "contacts to diamond", "design": {"semiconductor": "diamond", "face": "(001)", "contact": "TaB", "termination": "O"}, "name": "TaB on O-terminated diamond(001)", "semiconductor": "diamond", "semiconductor_face": "(001)", "contact": "TaB", "contact_structure": "relaxed from COD 2310099", "contact_space_group": "Cmcm", "spin": "none, so any magnetic order is left out", "terminating_element": "O", "segregated_element": null, "method": "Periodic cells of alternating semiconductor and contact, each with two interfaces and its own orientation of the contact, which takes the strain. The learned potential PET-MAD chose each cell's endings and arrangement. Our DFT code then relaxed all but the semiconductor's middle in r²SCAN (PAW, 480 eV). A barrier joins r²SCAN's Fermi level to the bulk's HSE06 band edges through the electrostatic potential in that middle, with spin–orbit coupling in the valence edge. It and the interface energy are means of the cell's two interfaces. The interface energy is against the bulk semiconductor and the strained contact, whose strain energy is the learned potential's, at the chemical potentials given, which are in the middle of any range that is left free, and against the pure element for any added atoms. That with no reservoir has each cell at the potentials that favour it least, of those that the two crystals allow. A relaxation has settled once its forces are under 0.12 eV/Å and the next step promises under 0.03 eV, or once they are under 0.35 eV/Å and two steps have gained under 0.03 eV.", "check_against_measurements": {"summary": "This method failed its comparison with measurements on such contacts. Against published hole barriers of 38 contacts on bare or terminated diamond, it was 0.62 eV off (root mean square), and 0.31 eV too high on average. The difference between two contacts or terminations was 0.66 eV off, which ties with the 0.67 eV of predicting none. Compounds and interface energies are unchecked. That comparison came before terminated faces were made to keep their order, and a rerun of most of those cases was no better. The calculated gap is 5.30 eV, against a measured 5.47 (as quoted by Baumann and Nemanich, Journal of Applied Physics 83, 2072, 1998). So these values are this method's, and aren't known to be a real contact's.", "properties": {}}, "notes": ["the interface energy includes the added atoms' binding, against their own gas or crystal, so it can be negative", "every interface is clean and at 0 K; the search lets the outer 3 to 4 Å of each crystal mix, which for a reactive metal can take up most or all of the contact, as that may be only 11 Å thick", "the search is short and can miss the lowest arrangement, and the barriers have no image lowering or band bending", "the k-mesh is shifted to leave out the zone's centre, so states at a band's very edge aren't sampled; a negative barrier means that the Fermi level lies in the band, and its size is rough", "VASP supplied the band edges' small steps from the k-mesh to the true extrema, and the spin–orbit shift", "each face has one terminating atom for each of its outer atoms, and the search favoured arrangements that keep that layer on it under the contact"], "electron_barrier_eV": 3.42, "hole_barrier_eV": 1.87, "hse06_band_gap_eV": 5.3, "interface_energy_J_per_m2": -3.1, "interface_energy_with_no_reservoir_J_per_m2": -2.68, "values_are": "means over the cells", "cells_without_a_result": 0, "barrier_standard_error_eV": 0.37, "barrier_standard_error_is": "from the 0.52 eV by which such a contact's cells usually scatter", "chemical_potentials_against_the_elements_eV": {"C": 0.0, "Ta": -0.88, "B": -0.88}, "cells": [{"contact_face": "(010)", "contact_strains_percent": [0.9, -2.9], "area_angstrom2": 50.7, "formula": "C160B30O16Ta30", "electron_barrier_eV": 3.45, "hole_barrier_eV": 1.84, "interface_energy_J_per_m2": -2.72, "rough_electron_barriers_at_the_semiconductors_upper_and_lower_faces_from_the_field_in_its_middle_eV": [3.69, 3.22], "k_mesh": [4, 4, 1], "largest_force_eV_per_angstrom": 0.343, "relaxation_settled": true, "thickest_mixed_layer_angstrom": 0.0, "contact_atoms": 60, "contact_atoms_over_3.6_angstrom_from_the_semiconductors": 50, "structure_from_the_learned_potential": {"lattice_angstrom": [[5.035, 5.035, 0.0], [-5.035, 5.035, 0.0], [-1.428, 1.309, 33.933]], "species": ["Ta", "Ta", "Ta", "Ta", "Ta", "B", "B", "B", "B", "B", "B", "B", "B", "B", "B", "Ta", "Ta", "Ta", "Ta", "Ta", "O", "O", "O", "O", "O", "O", "O", "O", "C", "C", "C", "C", "C", "C", "C", "C", "C", "C", "C", "C", "C", "C", "C", "C", "C", "C", "C", "C", "C", "C", "C", "C", "C", "C", "C", "C", "C", "C", "C", "C", "C", "C", "C", "C", "C", "C", "C", "C", "C", "C", "C", "C", "C", "C", "C", "C", "C", "C", "C", "C", "C", "C", "C", "C", "C", "C", "C", "C", "C", "C", "C", "C", "C", "C", "C", "C", "C", "C", "C", "C", "C", "C", "C", "C", "C", "C", "C", "C", "C", "C", "C", "C", "C", "C", "C", "C", "C", "C", "C", "C", "C", "C", "C", "C", "C", "C", "C", "C", "C", "C", "C", "C", "C", "C", "C", "C", "C", "C", "C", "C", "C", "C", "C", "C", "C", "C", "C", "C", "C", "C", "C", "C", "C", "C", "C", "C", "C", "C", "C", "C", "C", "C", "C", "C", "C", "C", "C", "C", "C", "C", "C", "C", "C", "C", "C", "C", "C", "C", "C", "C", "C", "C", "C", "C", "C", "C", "C", "C", "O", "O", "O", "O", "O", "O", "O", "O", "Ta", "Ta", "Ta", "Ta", "Ta", "B", "B", "B", "B", "B", "B", "B", "B", "B", "B", "Ta", "Ta", "Ta", "Ta", "Ta", "Ta", "Ta", "Ta", "Ta", "Ta", "B", "B", "B", "B", "B", "B", "B", "B", "B", "B", "Ta", "Ta", "Ta", "Ta", "Ta"], "cartesian_positions_angstrom": [[-0.094, 0.449, -12.548], [-2.1, 4.485, -12.54], [1.927, 6.497, -12.535], [-1.101, 7.498, -12.526], [0.924, 3.47, -12.52], [-0.09, 5.491, -11.812], [0.914, 8.514, -11.783], [2.932, 4.482, -11.774], [-1.097, 2.466, -11.764], [-3.109, 6.486, -11.751], [-3.619, 4.976, -10.843], [0.464, 7.012, -10.84], [3.419, 6.03, -10.827], [-0.59, 3.933, -10.823], [2.408, 2.936, -10.784], [1.382, 4.988, -9.916], [0.43, 1.878, -9.909], [-2.631, 3.052, -9.902], [-0.636, 9.052, -9.902], [-1.46, 5.959, -9.871], [-0.715, 7.567, -8.467], [-0.027, 5.127, -8.405], [2.628, 4.838, -8.382], [-2.489, 5.0, -8.381], [0.046, 0.111, -8.362], [1.661, 7.512, -8.109], [0.946, 2.561, -8.075], [-1.227, 2.523, -7.898], [-2.446, 2.499, -7.134], [-0.029, 2.534, -7.128], [2.961, 5.006, -7.071], [-0.419, 5.045, -7.074], [-2.077, 5.018, -7.072], [4.616, 5.068, -7.06], [-0.611, 7.558, -7.04], [-2.085, 7.546, -6.768], [-0.098, 8.822, -6.267], [2.556, 6.282, -6.254], [-0.108, 6.294, -6.255], [-2.474, 3.773, -6.248], [-0.034, 3.787, -6.243], [-0.048, 1.266, -6.227], [-2.48, 6.28, -6.212], [2.569, 3.773, -6.191], [1.244, 8.81, -5.422], [1.238, 6.289, -5.423], [-3.783, 6.271, -5.391], [1.26, 3.802, -5.388], [-1.262, 3.748, -5.306], [-1.269, 1.289, -5.299], [-1.258, 6.276, -5.244], [3.788, 3.795, -5.243], [1.254, 7.552, -4.499], [-3.783, 5.029, -4.483], [1.254, 5.042, -4.482], [1.257, 2.517, -4.484], [-1.26, 2.521, -4.423], [-1.259, 5.016, -4.415], [3.777, 5.052, -4.412], [-1.25, 7.552, -4.399], [0.0, 0.0, -3.561], [0.0, 2.518, -3.561], [-2.518, 2.518, -3.561], [-2.518, 5.036, -3.561], [2.518, 2.518, -3.561], [2.518, 5.036, -3.561], [0.0, 5.036, -3.561], [0.0, 7.553, -3.561], [0.0, 1.259, -2.67], [0.0, 3.777, -2.67], [-2.518, 3.777, -2.67], [-2.518, 6.294, -2.67], [2.518, 3.777, -2.67], [2.518, 6.294, -2.67], [0.0, 6.294, -2.67], [0.0, 8.812, -2.67], [-3.777, 3.777, -1.78], [1.259, 1.259, -1.78], [-1.259, 1.259, -1.78], [-1.259, 3.777, -1.78], [-1.259, 6.294, -1.78], [3.777, 3.777, -1.78], [1.259, 3.777, -1.78], [1.259, 6.294, -1.78], [-3.777, 5.036, -0.89], [1.259, 2.518, -0.89], [-1.259, 2.518, -0.89], [-1.259, 5.036, -0.89], [-1.259, 7.553, -0.89], [3.777, 5.036, -0.89], [1.259, 5.036, -0.89], [1.259, 7.553, -0.89], [-2.518, 2.518, 0.0], [-2.518, 5.036, 0.0], [0.0, 0.0, 0.0], [0.0, 2.518, 0.0], [0.0, 5.036, 0.0], [0.0, 7.553, 0.0], [2.518, 2.518, 0.0], [2.518, 5.036, 0.0], [-2.518, 3.777, 0.89], [-2.518, 6.294, 0.89], [0.0, 1.259, 0.89], [0.0, 3.777, 0.89], [0.0, 6.294, 0.89], [0.0, 8.812, 0.89], [2.518, 3.777, 0.89], [2.518, 6.294, 0.89], [-1.259, 1.259, 1.78], [-1.259, 3.777, 1.78], [-3.777, 3.777, 1.78], [1.259, 1.259, 1.78], [1.259, 3.777, 1.78], [1.259, 6.294, 1.78], [-1.259, 6.294, 1.78], [3.777, 3.777, 1.78], [-1.259, 2.518, 2.67], [-1.259, 5.036, 2.67], [-3.777, 5.036, 2.67], [1.259, 2.518, 2.67], [1.259, 5.036, 2.67], [1.259, 7.553, 2.67], [-1.259, 7.553, 2.67], [3.777, 5.036, 2.67], [0.0, 0.0, 3.561], [0.0, 2.518, 3.561], [-2.518, 2.518, 3.561], [-2.518, 5.036, 3.561], [2.518, 2.518, 3.561], [2.518, 5.036, 3.561], [0.0, 5.036, 3.561], [0.0, 7.553, 3.561], [0.006, 8.812, 4.444], [0.007, 1.258, 4.442], [0.003, 3.777, 4.444], [0.001, 6.296, 4.446], [-2.512, 6.295, 4.455], [2.517, 6.294, 4.45], [2.52, 3.775, 4.454], [-2.513, 3.779, 4.456], [1.25, 8.813, 5.34], [1.248, 6.291, 5.338], [1.247, 3.78, 5.336], [-1.244, 1.253, 5.331], [1.25, 1.268, 5.338], [-1.241, 8.819, 5.333], [-1.241, 6.3, 5.341], [-1.241, 3.774, 5.34], [1.245, 2.526, 6.232], [-3.78, 5.044, 6.224], [-1.246, 2.509, 6.222], [1.246, 5.034, 6.229], [-1.244, 5.039, 6.224], [1.246, 7.551, 6.226], [3.8, 5.034, 6.231], [-1.241, 7.561, 6.226], [-2.511, 5.042, 7.071], [-2.517, 2.513, 7.068], [2.523, 2.52, 7.068], [2.52, 5.029, 7.068], [-0.01, 2.518, 7.166], [0.005, 5.037, 7.168], [0.015, 0.002, 7.167], [-0.001, 7.55, 7.167], [-2.52, 3.778, 7.916], [2.52, 6.28, 7.924], [-2.513, 6.308, 7.929], [2.514, 3.775, 7.935], [-0.003, 1.26, 8.089], [-0.011, 8.81, 8.089], [0.002, 6.296, 8.099], [0.007, 3.776, 8.093], [-3.7, 3.756, 8.884], [-1.339, 3.798, 8.881], [-3.696, 6.286, 8.899], [3.69, 6.298, 8.904], [1.342, 3.747, 8.923], [-1.33, 6.305, 8.916], [1.339, 6.28, 8.914], [3.688, 3.792, 8.917], [-3.402, 5.001, 9.66], [-1.627, 2.553, 9.657], [1.628, 4.994, 9.722], [-1.631, 7.585, 9.725], [-1.772, 5.061, 9.729], [1.774, 7.526, 9.733], [1.76, 2.472, 9.768], [3.273, 5.068, 9.761], [-4.029, 4.898, 10.884], [-0.998, 2.648, 10.88], [-1.112, 7.755, 11.028], [1.116, 4.83, 11.027], [-1.573, 5.217, 11.076], [1.573, 7.369, 11.082], [1.493, 2.38, 11.127], [3.535, 5.169, 11.121], [2.516, 3.774, 12.409], [-3.491, 5.817, 12.526], [-1.556, 1.73, 12.522], [-0.4, 4.759, 12.554], [0.387, 7.814, 12.557], [-2.525, 3.77, 13.484], [4.542, 4.782, 13.495], [0.479, 2.756, 13.496], [1.504, 5.802, 13.522], [-1.519, 6.776, 13.522], [-0.007, 1.253, 14.41], [-2.017, 5.274, 14.413], [2.002, 7.304, 14.413], [1.031, 4.27, 14.455], [-1.046, 8.309, 14.455], [-4.039, 4.274, 15.184], [-1.012, 3.27, 15.184], [-0.008, 6.29, 15.192], [3.016, 5.281, 15.2], [2.004, 2.263, 15.201], [-2.023, 5.283, 17.028], [-1.014, 8.305, 17.032], [1.0, 4.277, 17.032], [-0.007, 1.256, 17.03], [2.009, 7.298, 17.028], [2.007, 2.261, 17.776], [3.014, 5.284, 17.774], [-0.007, 6.29, 17.776], [-1.013, 3.27, 17.775], [-4.036, 4.276, 17.774], [-3.532, 5.787, 18.818], [2.51, 3.773, 18.821], [-0.511, 4.781, 18.82], [-1.518, 1.759, 18.816], [0.497, 7.801, 18.818], [0.495, 2.768, 19.563], [1.504, 5.786, 19.565], [-1.518, 6.796, 19.565], [-2.523, 3.775, 19.561], [4.525, 4.782, 19.56]]}, "structure_relaxed_in_r2scan": {"lattice_angstrom": [[5.035, 5.035, 0.0], [-5.035, 5.035, 0.0], [-1.441, 1.325, 33.953]], "species": ["Ta", "Ta", "Ta", "Ta", "Ta", "B", "B", "B", "B", "B", "B", "B", "B", "B", "B", "Ta", "Ta", "Ta", "Ta", "Ta", "O", "O", "O", "O", "O", "O", "O", "O", "C", "C", "C", "C", "C", "C", "C", "C", "C", "C", "C", "C", "C", "C", "C", "C", "C", "C", "C", "C", "C", "C", "C", "C", "C", "C", "C", "C", "C", "C", "C", "C", "C", "C", "C", "C", "C", "C", "C", "C", "C", "C", "C", "C", "C", "C", "C", "C", "C", "C", "C", "C", "C", "C", "C", "C", "C", "C", "C", "C", "C", "C", "C", "C", "C", "C", "C", "C", "C", "C", "C", "C", "C", "C", "C", "C", "C", "C", "C", "C", "C", "C", "C", "C", "C", "C", "C", "C", "C", "C", "C", "C", "C", "C", "C", "C", "C", "C", "C", "C", "C", "C", "C", "C", "C", "C", "C", "C", "C", "C", "C", "C", "C", "C", "C", "C", "C", "C", "C", "C", "C", "C", "C", "C", "C", "C", "C", "C", "C", "C", "C", "C", "C", "C", "C", "C", "C", "C", "C", "C", "C", "C", "C", "C", "C", "C", "C", "C", "C", "C", "C", "C", "C", "C", "C", "C", "C", "C", "C", "C", "O", "O", "O", "O", "O", "O", "O", "O", "Ta", "Ta", "Ta", "Ta", "Ta", "B", "B", "B", "B", "B", "B", "B", "B", "B", "B", "Ta", "Ta", "Ta", "Ta", "Ta", "Ta", "Ta", "Ta", "Ta", "Ta", "B", "B", "B", "B", "B", "B", "B", "B", "B", "B", "Ta", "Ta", "Ta", "Ta", "Ta"], "cartesian_positions_angstrom": [[-0.072, 0.43, -12.579], [-2.086, 4.454, -12.559], [1.952, 6.475, -12.555], [-1.082, 7.47, -12.551], [0.94, 3.447, -12.549], [-0.067, 5.46, -11.832], [0.938, 8.488, -11.803], [2.953, 4.46, -11.777], [-1.074, 2.437, -11.78], [-3.096, 6.466, -11.764], [-3.598, 4.954, -10.848], [0.473, 6.99, -10.848], [3.446, 5.999, -10.823], [-0.58, 3.925, -10.827], [2.434, 2.923, -10.79], [1.395, 4.966, -9.922], [0.43, 1.831, -9.909], [-2.598, 3.04, -9.898], [-0.601, 9.008, -9.932], [-1.446, 5.96, -9.887], [-0.69, 7.562, -8.487], [-0.023, 5.119, -8.412], [2.612, 4.837, -8.378], [-2.479, 5.006, -8.39], [0.028, 0.116, -8.384], [1.657, 7.509, -8.108], [0.946, 2.573, -8.094], [-1.231, 2.523, -7.906], [-2.452, 2.498, -7.136], [-0.019, 2.542, -7.135], [2.954, 5.003, -7.084], [-0.413, 5.048, -7.087], [-2.074, 5.01, -7.083], [4.614, 5.07, -7.078], [-0.615, 7.56, -7.069], [-2.097, 7.545, -6.812], [-0.098, 8.824, -6.282], [2.561, 6.28, -6.268], [-0.106, 6.299, -6.266], [-2.472, 3.769, -6.254], [-0.03, 3.791, -6.253], [-0.038, 1.267, -6.246], [-2.47, 6.272, -6.215], [2.581, 3.78, -6.192], [1.24, 8.808, -5.43], [1.242, 6.294, -5.432], [-3.779, 6.268, -5.398], [1.264, 3.805, -5.391], [-1.259, 3.746, -5.305], [-1.263, 1.291, -5.305], [-1.258, 6.276, -5.252], [3.788, 3.795, -5.244], [1.255, 7.55, -4.499], [-3.788, 5.025, -4.489], [1.253, 5.048, -4.483], [1.258, 2.517, -4.492], [-1.259, 2.518, -4.425], [-1.256, 5.016, -4.416], [3.781, 5.056, -4.414], [-1.252, 7.552, -4.4], [0.0, 0.0, -3.561], [0.0, 2.518, -3.561], [-2.518, 2.518, -3.561], [-2.518, 5.036, -3.561], [2.518, 2.518, -3.561], [2.518, 5.036, -3.561], [0.0, 5.036, -3.561], [0.0, 7.553, -3.561], [0.0, 1.259, -2.67], [0.0, 3.777, -2.67], [-2.518, 3.777, -2.67], [-2.518, 6.294, -2.67], [2.518, 3.777, -2.67], [2.518, 6.294, -2.67], [0.0, 6.294, -2.67], [0.0, 8.812, -2.67], [-3.777, 3.777, -1.78], [1.259, 1.259, -1.78], [-1.259, 1.259, -1.78], [-1.259, 3.777, -1.78], [-1.259, 6.294, -1.78], [3.777, 3.777, -1.78], [1.259, 3.777, -1.78], [1.259, 6.294, -1.78], [-3.777, 5.036, -0.89], [1.259, 2.518, -0.89], [-1.259, 2.518, -0.89], [-1.259, 5.036, -0.89], [-1.259, 7.553, -0.89], [3.777, 5.036, -0.89], [1.259, 5.036, -0.89], [1.259, 7.553, -0.89], [-2.518, 2.518, 0.0], [-2.518, 5.036, 0.0], [0.0, 0.0, 0.0], [0.0, 2.518, 0.0], [0.0, 5.036, 0.0], [0.0, 7.553, 0.0], [2.518, 2.518, 0.0], [2.518, 5.036, 0.0], [-2.518, 3.777, 0.89], [-2.518, 6.294, 0.89], [0.0, 1.259, 0.89], [0.0, 3.777, 0.89], [0.0, 6.294, 0.89], [0.0, 8.812, 0.89], [2.518, 3.777, 0.89], [2.518, 6.294, 0.89], [-1.259, 1.259, 1.78], [-1.259, 3.777, 1.78], [-3.777, 3.777, 1.78], [1.259, 1.259, 1.78], [1.259, 3.777, 1.78], [1.259, 6.294, 1.78], [-1.259, 6.294, 1.78], [3.777, 3.777, 1.78], [-1.259, 2.518, 2.67], [-1.259, 5.036, 2.67], [-3.777, 5.036, 2.67], [1.259, 2.518, 2.67], [1.259, 5.036, 2.67], [1.259, 7.553, 2.67], [-1.259, 7.553, 2.67], [3.777, 5.036, 2.67], [0.0, 0.0, 3.561], [0.0, 2.518, 3.561], [-2.518, 2.518, 3.561], [-2.518, 5.036, 3.561], [2.518, 2.518, 3.561], [2.518, 5.036, 3.561], [0.0, 5.036, 3.561], [0.0, 7.553, 3.561], [-0.001, 8.812, 4.446], [-0.003, 1.259, 4.445], [-0.002, 3.776, 4.445], [-0.006, 6.295, 4.446], [-2.519, 6.295, 4.455], [2.517, 6.293, 4.452], [2.516, 3.776, 4.454], [-2.519, 3.778, 4.452], [1.244, 8.81, 5.338], [1.243, 6.292, 5.337], [1.244, 3.774, 5.338], [-1.247, 1.256, 5.338], [1.242, 1.263, 5.338], [-1.246, 8.807, 5.341], [-1.249, 6.291, 5.339], [-1.247, 3.773, 5.338], [1.244, 2.518, 6.232], [-3.789, 5.037, 6.222], [-1.249, 2.514, 6.223], [1.251, 5.033, 6.225], [-1.24, 5.03, 6.224], [1.236, 7.552, 6.227], [3.793, 5.031, 6.228], [-1.246, 7.549, 6.228], [-2.514, 5.034, 7.059], [-2.522, 2.507, 7.065], [2.521, 2.52, 7.07], [2.52, 5.027, 7.071], [-0.009, 2.513, 7.163], [0.011, 5.027, 7.169], [0.009, -0.007, 7.172], [-0.009, 7.542, 7.173], [-2.514, 3.774, 7.91], [2.517, 6.277, 7.929], [-2.51, 6.3, 7.922], [2.522, 3.773, 7.931], [0.005, 1.254, 8.095], [0.007, 8.806, 8.098], [0.0, 6.283, 8.104], [0.001, 3.764, 8.095], [-3.686, 3.743, 8.894], [-1.339, 3.789, 8.891], [-3.688, 6.286, 8.903], [3.702, 6.291, 8.908], [1.343, 3.743, 8.914], [-1.331, 6.3, 8.912], [1.333, 6.28, 8.912], [3.701, 3.801, 8.91], [-3.404, 4.998, 9.665], [-1.618, 2.542, 9.672], [1.624, 4.99, 9.716], [-1.609, 7.591, 9.715], [-1.771, 5.057, 9.726], [1.783, 7.514, 9.734], [1.781, 2.476, 9.766], [3.267, 5.066, 9.765], [-4.032, 4.895, 10.886], [-0.992, 2.647, 10.893], [-1.082, 7.754, 11.006], [1.089, 4.824, 11.004], [-1.572, 5.228, 11.065], [1.574, 7.343, 11.07], [1.515, 2.388, 11.119], [3.524, 5.155, 11.119], [2.513, 3.773, 12.474], [-3.467, 5.833, 12.52], [-1.568, 1.706, 12.521], [-0.395, 4.726, 12.53], [0.402, 7.84, 12.535], [-2.516, 3.769, 13.464], [4.538, 4.782, 13.488], [0.497, 2.748, 13.486], [1.514, 5.782, 13.507], [-1.512, 6.789, 13.51], [-0.0, 1.248, 14.4], [-2.004, 5.271, 14.382], [2.003, 7.301, 14.384], [1.028, 4.269, 14.45], [-1.031, 8.301, 14.451], [-4.027, 4.267, 15.188], [-1.006, 3.264, 15.186], [0.001, 6.283, 15.208], [3.029, 5.283, 15.212], [2.006, 2.252, 15.212], [-2.014, 5.279, 17.037], [-1.012, 8.298, 17.04], [1.008, 4.272, 17.04], [-0.002, 1.25, 17.038], [2.015, 7.292, 17.038], [2.012, 2.254, 17.778], [3.021, 5.279, 17.778], [0.002, 6.285, 17.775], [-1.005, 3.264, 17.773], [-4.03, 4.27, 17.77], [-3.526, 5.781, 18.822], [2.516, 3.765, 18.827], [-0.506, 4.777, 18.825], [-1.512, 1.751, 18.824], [0.503, 7.793, 18.822], [0.501, 2.761, 19.557], [1.511, 5.778, 19.561], [-1.512, 6.787, 19.561], [-2.518, 3.767, 19.552], [4.534, 4.774, 19.557]]}}, {"contact_face": "(021)", "contact_strains_percent": [2.4, -6.2], "area_angstrom2": 50.7, "formula": "C136B30O16Ta36", "electron_barrier_eV": 3.39, "hole_barrier_eV": 1.91, "interface_energy_J_per_m2": -3.47, "k_mesh": [4, 4, 1], "largest_force_eV_per_angstrom": 0.288, "relaxation_settled": true, "thickest_mixed_layer_angstrom": 0.0, "contact_atoms": 66, "contact_atoms_over_3.6_angstrom_from_the_semiconductors": 54, "structure_from_the_learned_potential": {"lattice_angstrom": [[5.035, 5.035, 0.0], [-5.035, 5.035, 0.0], [2.51, -1.258, 32.702]], "species": ["Ta", "Ta", "Ta", "Ta", "Ta", "Ta", "B", "B", "B", "B", "B", "B", "Ta", "Ta", "Ta", "Ta", "Ta", "Ta", "O", "O", "O", "O", "O", "O", "O", "O", "C", "C", "C", "C", "C", "C", "C", "C", "C", "C", "C", "C", "C", "C", "C", "C", "C", "C", "C", "C", "C", "C", "C", "C", "C", "C", "C", "C", "C", "C", "C", "C", "C", "C", "C", "C", "C", "C", "C", "C", "C", "C", "C", "C", "C", "C", "C", "C", "C", "C", "C", "C", "C", "C", "C", "C", "C", "C", "C", "C", "C", "C", "C", "C", "C", "C", "C", "C", "C", "C", "C", "C", "C", "C", "C", "C", "C", "C", "C", "C", "C", "C", "C", "C", "C", "C", "C", "C", "C", "C", "C", "C", "C", "C", "C", "C", "C", "C", "C", "C", "C", "C", "C", "C", "C", "C", "C", "C", "C", "C", "C", "C", "C", "C", "C", "C", "C", "C", "C", "C", "C", "C", "C", "C", "C", "C", "C", "C", "C", "C", "C", "C", "C", "C", "C", "C", "O", "O", "O", "O", "O", "O", "O", "O", "Ta", "Ta", "Ta", "Ta", "Ta", "Ta", "B", "B", "B", "B", "B", "B", "Ta", "Ta", "Ta", "Ta", "Ta", "Ta", "B", "B", "B", "B", "B", "B", "Ta", "Ta", "Ta", "Ta", "Ta", "Ta", "B", "B", "B", "B", "B", "B", "Ta", "Ta", "Ta", "Ta", "Ta", "Ta", "B", "B", "B", "B", "B", "B"], "cartesian_positions_angstrom": [[-4.635, 4.638, -12.615], [2.095, 4.639, -12.614], [-1.27, 4.653, -12.553], [0.416, 6.899, -12.367], [-2.955, 6.9, -12.367], [-1.269, 1.879, -12.361], [0.405, 3.294, -11.475], [-2.943, 3.292, -11.474], [-1.27, 8.282, -11.448], [0.45, 5.003, -10.98], [-2.985, 5.002, -10.977], [3.766, 4.966, -10.978], [0.333, 1.327, -9.99], [2.165, 6.363, -9.986], [0.424, 8.714, -9.868], [2.073, 3.678, -9.863], [-1.268, 6.368, -9.783], [-1.263, 3.726, -9.726], [-2.413, 5.036, -8.39], [-0.099, 5.041, -8.406], [-0.013, 2.58, -8.384], [-2.499, 2.574, -8.379], [-4.971, 5.039, -8.363], [2.451, 5.043, -8.358], [-0.046, 7.483, -8.348], [-2.476, 7.483, -8.349], [4.612, 5.042, -7.067], [2.942, 5.041, -7.063], [-2.057, 5.037, -7.049], [-0.424, 2.522, -7.057], [-0.441, 5.037, -7.066], [-2.079, 2.518, -7.055], [-0.439, 7.544, -7.031], [-2.076, 7.552, -7.036], [-0.072, 1.266, -6.248], [2.59, 6.3, -6.245], [-0.079, 8.811, -6.241], [-2.433, 3.774, -6.242], [-0.078, 3.782, -6.243], [2.608, 3.778, -6.241], [-2.431, 6.294, -6.232], [-0.08, 6.283, -6.238], [1.268, 3.775, -5.424], [-3.77, 3.768, -5.427], [-3.771, 6.301, -5.419], [1.254, 6.294, -5.419], [-1.258, 1.26, -5.274], [3.78, 3.786, -5.263], [-1.252, 3.782, -5.269], [-1.257, 6.285, -5.258], [1.252, 2.52, -4.487], [1.261, 7.551, -4.496], [-3.78, 5.032, -4.503], [1.266, 5.039, -4.497], [3.776, 5.039, -4.409], [-1.258, 2.524, -4.414], [-1.258, 5.037, -4.409], [-1.257, 7.546, -4.409], [0.0, 0.0, -3.561], [0.0, 2.518, -3.561], [-2.518, 2.518, -3.561], [-2.518, 5.036, -3.561], [2.518, 2.518, -3.561], [2.518, 5.036, -3.561], [0.0, 5.036, -3.561], [0.0, 7.553, -3.561], [0.0, 1.259, -2.67], [0.0, 3.777, -2.67], [-2.518, 3.777, -2.67], [-2.518, 6.294, -2.67], [2.518, 3.777, -2.67], [2.518, 6.294, -2.67], [0.0, 6.294, -2.67], [0.0, 8.812, -2.67], [-3.777, 3.777, -1.78], [1.259, 1.259, -1.78], [-1.259, 1.259, -1.78], [-1.259, 3.777, -1.78], [-1.259, 6.294, -1.78], [3.777, 3.777, -1.78], [1.259, 3.777, -1.78], [1.259, 6.294, -1.78], [-3.777, 5.036, -0.89], [1.259, 2.518, -0.89], [-1.259, 2.518, -0.89], [-1.259, 5.036, -0.89], [-1.259, 7.553, -0.89], [3.777, 5.036, -0.89], [1.259, 5.036, -0.89], [1.259, 7.553, -0.89], [-2.518, 2.518, 0.0], [-2.518, 5.036, 0.0], [0.0, 0.0, 0.0], [0.0, 2.518, 0.0], [0.0, 5.036, 0.0], [0.0, 7.553, 0.0], [2.518, 2.518, 0.0], [2.518, 5.036, 0.0], [-2.518, 3.777, 0.89], [-2.518, 6.294, 0.89], [0.0, 1.259, 0.89], [0.0, 3.777, 0.89], [0.0, 6.294, 0.89], [0.0, 8.812, 0.89], [2.518, 3.777, 0.89], [2.518, 6.294, 0.89], [-1.259, 1.259, 1.78], [-1.259, 3.777, 1.78], [-3.777, 3.777, 1.78], [1.259, 1.259, 1.78], [1.259, 3.777, 1.78], [1.259, 6.294, 1.78], [-1.259, 6.294, 1.78], [3.777, 3.777, 1.78], [-1.259, 2.518, 2.67], [-1.259, 5.036, 2.67], [-3.777, 5.036, 2.67], [1.259, 2.518, 2.67], [1.259, 5.036, 2.67], [1.259, 7.553, 2.67], [-1.259, 7.553, 2.67], [3.777, 5.036, 2.67], [0.0, 0.0, 3.561], [0.0, 2.518, 3.561], [-2.518, 2.518, 3.561], [-2.518, 5.036, 3.561], [2.518, 2.518, 3.561], [2.518, 5.036, 3.561], [0.0, 5.036, 3.561], [0.0, 7.553, 3.561], [-0.008, 3.774, 4.402], [2.514, 3.775, 4.404], [-0.001, 8.814, 4.41], [-2.519, 3.78, 4.414], [-0.0, 1.256, 4.494], [-0.001, 6.296, 4.495], [2.52, 6.297, 4.499], [-2.515, 6.289, 4.502], [1.254, 3.785, 5.246], [3.771, 3.775, 5.262], [-1.259, 3.782, 5.269], [1.256, 8.812, 5.274], [1.258, 6.296, 5.415], [1.258, 1.255, 5.422], [3.783, 6.287, 5.427], [-1.258, 6.288, 5.431], [1.246, 2.607, 6.211], [1.256, 4.956, 6.222], [-1.262, 2.597, 6.239], [-1.267, 7.634, 6.24], [1.248, 7.625, 6.249], [3.776, 4.949, 6.252], [-1.255, 4.951, 6.265], [-3.783, 4.956, 6.27], [0.004, 2.968, 7.033], [2.497, 2.962, 7.032], [-0.011, 7.97, 7.062], [2.495, 4.603, 7.055], [-2.521, 2.938, 7.059], [0.026, 4.608, 7.064], [-0.012, 9.613, 7.079], [-2.512, 4.583, 7.078], [0.053, 2.567, 8.344], [2.466, 2.578, 8.351], [-0.034, 7.497, 8.372], [2.557, 7.497, 8.374], [-0.025, 9.993, 8.403], [2.462, 4.972, 8.395], [-2.499, 4.961, 8.403], [0.044, 4.972, 8.402], [1.249, 6.344, 9.672], [1.244, 3.683, 9.779], [-0.484, 1.338, 9.846], [-2.079, 6.372, 9.856], [-0.376, 8.718, 10.027], [-2.18, 3.685, 10.034], [-0.468, 5.057, 10.978], [-3.797, 5.093, 10.982], [2.946, 5.054, 10.98], [1.237, 1.777, 11.421], [-0.424, 6.758, 11.472], [2.903, 6.757, 11.475], [-0.443, 3.152, 12.363], [2.921, 3.152, 12.364], [1.238, 8.175, 12.367], [1.24, 5.403, 12.549], [4.604, 5.42, 12.611], [-2.125, 5.42, 12.614], [-0.438, 6.838, 13.467], [2.916, 6.838, 13.467], [1.239, 1.818, 13.464], [-0.438, 8.528, 14.1], [-2.118, 3.492, 14.1], [1.24, 3.5, 14.094], [-0.436, 4.916, 14.966], [2.915, 4.916, 14.966], [-3.796, 4.917, 14.973], [-0.436, 2.132, 15.159], [-2.119, 7.168, 15.159], [1.24, 7.162, 15.155], [-0.439, 8.59, 16.029], [-2.117, 3.554, 16.028], [1.24, 3.556, 16.031], [4.597, 5.245, 16.675], [-2.116, 5.245, 16.675], [1.24, 5.243, 16.673], [-0.437, 6.665, 17.543], [2.917, 6.665, 17.543], [1.24, 1.635, 17.548], [-0.435, 3.881, 17.734], [2.918, 3.881, 17.734], [-3.794, 3.881, 17.728], [4.6, 5.307, 18.603], [-2.119, 5.307, 18.603], [1.24, 5.3, 18.608], [-0.436, 1.96, 19.239], [-2.118, 6.996, 19.238], [1.241, 6.98, 19.239]]}, "structure_relaxed_in_r2scan": {"lattice_angstrom": [[5.035, 5.035, 0.0], [-5.035, 5.035, 0.0], [2.501, -1.391, 32.699]], "species": ["Ta", "Ta", "Ta", "Ta", "Ta", "Ta", "B", "B", "B", "B", "B", "B", "Ta", "Ta", "Ta", "Ta", "Ta", "Ta", "O", "O", "O", "O", "O", "O", "O", "O", "C", "C", "C", "C", "C", "C", "C", "C", "C", "C", "C", "C", "C", "C", "C", "C", "C", "C", "C", "C", "C", "C", "C", "C", "C", "C", "C", "C", "C", "C", "C", "C", "C", "C", "C", "C", "C", "C", "C", "C", "C", "C", "C", "C", "C", "C", "C", "C", "C", "C", "C", "C", "C", "C", "C", "C", "C", "C", "C", "C", "C", "C", "C", "C", "C", "C", "C", "C", "C", "C", "C", "C", "C", "C", "C", "C", "C", "C", "C", "C", "C", "C", "C", "C", "C", "C", "C", "C", "C", "C", "C", "C", "C", "C", "C", "C", "C", "C", "C", "C", "C", "C", "C", "C", "C", "C", "C", "C", "C", "C", "C", "C", "C", "C", "C", "C", "C", "C", "C", "C", "C", "C", "C", "C", "C", "C", "C", "C", "C", "C", "C", "C", "C", "C", "C", "C", "O", "O", "O", "O", "O", "O", "O", "O", "Ta", "Ta", "Ta", "Ta", "Ta", "Ta", "B", "B", "B", "B", "B", "B", "Ta", "Ta", "Ta", "Ta", "Ta", "Ta", "B", "B", "B", "B", "B", "B", "Ta", "Ta", "Ta", "Ta", "Ta", "Ta", "B", "B", "B", "B", "B", "B", "Ta", "Ta", "Ta", "Ta", "Ta", "Ta", "B", "B", "B", "B", "B", "B"], "cartesian_positions_angstrom": [[-4.628, 4.688, -12.605], [2.081, 4.688, -12.602], [-1.273, 4.69, -12.559], [0.405, 6.943, -12.378], [-2.951, 6.943, -12.377], [-1.274, 1.913, -12.37], [0.401, 3.32, -11.456], [-2.946, 3.319, -11.453], [-1.275, 8.339, -11.43], [0.424, 5.038, -10.979], [-2.97, 5.038, -10.978], [3.762, 5.016, -10.971], [0.38, 1.332, -9.965], [2.11, 6.369, -9.957], [0.424, 8.74, -9.87], [2.062, 3.704, -9.862], [-1.273, 6.4, -9.865], [-1.27, 3.716, -9.768], [-2.438, 5.033, -8.401], [-0.086, 5.03, -8.4], [-0.023, 2.58, -8.377], [-2.496, 2.575, -8.371], [-4.988, 5.047, -8.35], [2.467, 5.047, -8.345], [-0.046, 7.478, -8.356], [-2.474, 7.481, -8.351], [4.602, 5.042, -7.066], [2.944, 5.042, -7.058], [-2.079, 5.036, -7.071], [-0.438, 2.52, -7.055], [-0.452, 5.029, -7.071], [-2.078, 2.515, -7.05], [-0.444, 7.55, -7.041], [-2.074, 7.549, -7.036], [-0.081, 1.259, -6.246], [2.59, 6.295, -6.238], [-0.078, 8.818, -6.247], [-2.439, 3.778, -6.245], [-0.078, 3.776, -6.242], [2.595, 3.78, -6.239], [-2.444, 6.29, -6.238], [-0.084, 6.288, -6.246], [1.257, 3.776, -5.424], [-3.777, 3.775, -5.429], [-3.78, 6.293, -5.425], [1.248, 6.295, -5.426], [-1.26, 1.263, -5.26], [3.779, 3.776, -5.26], [-1.26, 3.78, -5.262], [-1.261, 6.289, -5.261], [1.26, 2.517, -4.499], [1.259, 7.553, -4.499], [-3.776, 5.034, -4.5], [1.258, 5.037, -4.5], [3.777, 5.036, -4.409], [-1.259, 2.523, -4.408], [-1.259, 5.036, -4.406], [-1.259, 7.549, -4.407], [0.0, 0.0, -3.561], [0.0, 2.518, -3.561], [-2.518, 2.518, -3.561], [-2.518, 5.036, -3.561], [2.518, 2.518, -3.561], [2.518, 5.036, -3.561], [0.0, 5.036, -3.561], [0.0, 7.553, -3.561], [0.0, 1.259, -2.67], [0.0, 3.777, -2.67], [-2.518, 3.777, -2.67], [-2.518, 6.294, -2.67], [2.518, 3.777, -2.67], [2.518, 6.294, -2.67], [0.0, 6.294, -2.67], [0.0, 8.812, -2.67], [-3.777, 3.777, -1.78], [1.259, 1.259, -1.78], [-1.259, 1.259, -1.78], [-1.259, 3.777, -1.78], [-1.259, 6.294, -1.78], [3.777, 3.777, -1.78], [1.259, 3.777, -1.78], [1.259, 6.294, -1.78], [-3.777, 5.036, -0.89], [1.259, 2.518, -0.89], [-1.259, 2.518, -0.89], [-1.259, 5.036, -0.89], [-1.259, 7.553, -0.89], [3.777, 5.036, -0.89], [1.259, 5.036, -0.89], [1.259, 7.553, -0.89], [-2.518, 2.518, 0.0], [-2.518, 5.036, 0.0], [0.0, 0.0, 0.0], [0.0, 2.518, 0.0], [0.0, 5.036, 0.0], [0.0, 7.553, 0.0], [2.518, 2.518, 0.0], [2.518, 5.036, 0.0], [-2.518, 3.777, 0.89], [-2.518, 6.294, 0.89], [0.0, 1.259, 0.89], [0.0, 3.777, 0.89], [0.0, 6.294, 0.89], [0.0, 8.812, 0.89], [2.518, 3.777, 0.89], [2.518, 6.294, 0.89], [-1.259, 1.259, 1.78], [-1.259, 3.777, 1.78], [-3.777, 3.777, 1.78], [1.259, 1.259, 1.78], [1.259, 3.777, 1.78], [1.259, 6.294, 1.78], [-1.259, 6.294, 1.78], [3.777, 3.777, 1.78], [-1.259, 2.518, 2.67], [-1.259, 5.036, 2.67], [-3.777, 5.036, 2.67], [1.259, 2.518, 2.67], [1.259, 5.036, 2.67], [1.259, 7.553, 2.67], [-1.259, 7.553, 2.67], [3.777, 5.036, 2.67], [0.0, 0.0, 3.561], [0.0, 2.518, 3.561], [-2.518, 2.518, 3.561], [-2.518, 5.036, 3.561], [2.518, 2.518, 3.561], [2.518, 5.036, 3.561], [0.0, 5.036, 3.561], [0.0, 7.553, 3.561], [0.003, 3.777, 4.405], [2.518, 3.777, 4.405], [0.001, 8.813, 4.41], [-2.516, 3.777, 4.409], [0.002, 1.257, 4.5], [0.006, 6.295, 4.498], [2.526, 6.294, 4.497], [-2.52, 6.293, 4.502], [1.261, 3.782, 5.253], [3.773, 3.778, 5.26], [-1.255, 3.776, 5.261], [1.261, 8.814, 5.264], [1.267, 6.296, 5.42], [1.259, 1.258, 5.434], [3.783, 6.295, 5.431], [-1.258, 6.285, 5.424], [1.261, 2.605, 6.232], [1.261, 4.962, 6.227], [-1.255, 2.596, 6.246], [-1.262, 7.626, 6.235], [1.258, 7.627, 6.242], [3.769, 4.957, 6.247], [-1.246, 4.952, 6.251], [-3.772, 4.954, 6.26], [0.01, 2.963, 7.048], [2.515, 2.967, 7.05], [-0.005, 7.981, 7.048], [2.499, 4.617, 7.067], [-2.517, 2.941, 7.055], [0.024, 4.61, 7.067], [-0.01, 9.62, 7.062], [-2.503, 4.579, 7.065], [0.053, 2.579, 8.362], [2.481, 2.601, 8.374], [-0.02, 7.515, 8.362], [2.546, 7.509, 8.372], [-0.02, 9.999, 8.387], [2.474, 5.006, 8.388], [-2.5, 4.966, 8.388], [0.046, 4.991, 8.39], [1.238, 6.352, 9.714], [1.229, 3.655, 9.856], [-0.504, 1.314, 9.851], [-2.087, 6.346, 9.867], [-0.44, 8.713, 9.998], [-2.142, 3.681, 10.015], [-0.461, 5.033, 10.982], [-3.81, 5.048, 10.974], [2.916, 5.032, 10.983], [1.224, 1.723, 11.409], [-0.433, 6.74, 11.459], [2.89, 6.739, 11.466], [-0.449, 3.12, 12.378], [2.903, 3.12, 12.378], [1.227, 8.15, 12.378], [1.227, 5.372, 12.562], [4.583, 5.379, 12.604], [-2.129, 5.38, 12.609], [-0.45, 6.818, 13.479], [2.904, 6.818, 13.476], [1.227, 1.783, 13.49], [-0.452, 8.479, 14.088], [-2.129, 3.444, 14.088], [1.227, 3.446, 14.086], [-0.448, 4.872, 14.954], [2.904, 4.873, 14.953], [-3.808, 4.87, 14.957], [-0.451, 2.073, 15.171], [-2.13, 7.109, 15.171], [1.228, 7.106, 15.17], [-0.451, 8.542, 16.043], [-2.13, 3.506, 16.043], [1.228, 3.505, 16.043], [4.584, 5.168, 16.66], [-2.129, 5.168, 16.66], [1.228, 5.167, 16.664], [-0.451, 6.602, 17.532], [2.906, 6.602, 17.532], [1.228, 1.568, 17.534], [-0.449, 3.801, 17.75], [2.904, 3.801, 17.75], [-3.808, 3.804, 17.747], [4.584, 5.232, 18.616], [-2.129, 5.232, 18.616], [1.228, 5.228, 18.616], [-0.447, 1.856, 19.224], [-2.133, 6.892, 19.225], [1.227, 6.888, 19.217]]}}], "notes_on_the_results": {"notes": ["the search could add or remove atoms at the chemical potentials given, as if from a reservoir, and the interface energy includes what that gained; had the two crystals been their only source, with pure elements left over, the same cells would give −2.68 J/m², or less if those elements reacted in turn"]}, "run_times": ["structure search with the learned potential PET-MAD, 3 runs (202 to 236 atoms): 1,859 to 2,299 s each on 16 vCPUs (AMD EPYC).", "r²SCAN relaxation in our DFT code, 2 runs (218 to 236 atoms): 242 to 443 s each on 16 vCPUs (AMD EPYC).", "r²SCAN single point in our DFT code, 2 runs (218 to 236 atoms): 406 to 514 s each on 16 vCPUs (AMD EPYC)."]}